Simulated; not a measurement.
{"title": "C₂H₅* + H* → C₂H₆(g), at two bonded surface atoms (In–C₂H₅ and P–H) on InP(110)", "sort": "recombinative desorption", "process": "epitaxy on InP from the vapour, or its doping, pretreatment or contamination", "equation": "C₂H₅* + H* → C₂H₆(g)", "surface": "InP(110): unreconstructed, and the face of cleavage rather than the usual one of growth. It is clean but for the reacting site. The site is two bonded surface atoms (In and P), of which the first bears C₂H₅ and the second H. In the equation, * marks a group on the surface.", "series": [{"series": "recombinative desorption, as the reaction changes (crystal: InP; face: (110); cover of the other sites: none; site: two bonded surface atoms)", "what_changes": "the reaction", "here": "C₂H₅* + H* → C₂H₆(g), at two bonded surface atoms (In–C₂H₅ and P–H)"}, {"series": "recombinative desorption, as the face changes (reaction: C₂H₅* + H* → C₂H₆(g); crystal: InP; cover of the other sites: none)", "what_changes": "the face", "here": "(110), at two bonded surface atoms (In–C₂H₅ and P–H)"}, {"series": "recombinative desorption, as the crystal changes (reaction: C₂H₅* + H* → C₂H₆(g); face: (110); cover of the other sites: none; site: two bonded surface atoms)", "what_changes": "the crystal", "here": "InP, at two bonded surface atoms (In–C₂H₅ and P–H)"}, {"series": "recombinative desorption, as the site changes (reaction: C₂H₅* + H* → C₂H₆(g); crystal: InP; face: (110); cover of the other sites: none)", "what_changes": "the site", "here": "at two bonded surface atoms (In–C₂H₅ and P–H)"}], "method": {"slab": "The slab has 5 atomic layers, and was built at the bulk's r²SCAN+rVV10 lattice constants. Its lowest layer is held, as is the underside's ending of H. The top's reconstruction and cover were chosen, and weren't tested against others. For this record DFT relaxed all but the 24 held atoms of the slab's 80 (In₃₀P₃₀C₂H₁₈), in a periodic cell of 12.49 by 11.77 Å at 90° (1.47 nm²) that is 27.5 Å high.", "dft": "Plane-wave PAW DFT in our DFT code, with a cutoff of 510 eV (around which the plane waves fade out), a 2×2 mesh of k-points shifted from Γ by 0.5 and 0.5 of a step, Gaussian smearing of 0.02 eV and a dipole correction. Each gas is one molecule in a box, at the same cutoff. Structures were converged on r²SCAN+rVV10's own forces, to 0.03 eV/Å unless a doubt says otherwise, by our optimiser, in which a learned potential only chooses the next point. Each energy is then a single point with a search for lower electronic states, magnetic ones included. The values in HSE06-D3(BJ), rev-vdW-DF2, RPBE and ωB97M-V are such single points on r²SCAN+rVV10's structures, and not those methods' own minima or saddles. RPBE has no dispersion term, so can put a state that dispersion binds, as it does a large adsorbed molecule, far too high.", "search": "Paths were searched with the potential PET-MAD (PET-MAD-S 1.6, learned from r²SCAN without spin), with D3(BJ) added. From 1 choice of reacting atoms it relaxed 109 poses with the bonds half made, tried to climb from 15 of them to saddles, and drove the bonds from 10 other starts, and found 8 paths, repeats included. 4 of the lowest paths were then tried in DFT. The record gives one that runs downhill from the gas if there is one, and otherwise the lowest, preferring those without side reactions. Each saddle has a negative curvature in DFT, and was followed down on both sides. A lower path, or another reaction altogether, may exist.", "zero_point_terms": "They are harmonic, from the vibrations of 14 atoms at and around the reacting bonds, with all the others held. Each is for r²SCAN+rVV10's own states, and needn't suit a method whose value is between others.", "warnings": "The optimiser's points go through the program's interface for dynamics, which can warn of a trajectory's energy whenever the search jumps to an unrelated structure. A real change of electronic state at a given structure shows against its single point, and is then listed as a doubt."}, "known_errors": ["This sort of step missed our check against measurements. Against 6 measured barriers to the desorption of H₂ from Si, Ge and diamond, and of HCl and HBr from Ge, with zero-point terms added and the lowest of our mechanisms for each, r²SCAN+rVV10 was off by 0.33 eV on average (15% of their mean size), and too high in 4. On the same structures the error was 0.34 eV (15%) in HSE06-D3(BJ), 0.43 eV (19%) in rev-vdW-DF2, 0.49 eV (21%) in RPBE. Of 8 differences over 0.3 eV between those cases, r²SCAN+rVV10 had the right sign in 8, and was off by 0.63 eV (39%) on average. Most of the references rest on desorption peaks with an assumed prefactor, and are uncertain by about 15%. The largest misses, on diamond, are each for one mechanism. ", "In 94 random steps of this kind, a second search with two to four times the tries found a path more than 0.1 eV lower, or one with no barrier, in 6, where barriers averaged 1.0 eV. Six slower ones hadn't ended, and neither search can find a mechanism that wasn't among its routes.", "On our structures, mostly of non-metals, VASP's single points repeated 133 of r²SCAN+rVV10's barriers to 0.008 eV on average (1% of their mean size), and 159 reaction energies to 0.012 eV (1%). A finer k-mesh moved such values by under 0.01 eV on average (under 1%), and by 0.17 eV at most.", "Energies are electronic ones, extrapolated to no smearing, with no zero-point, thermal or entropy terms and no spin–orbit coupling. They hold for this slab and coverage, and the slab's size wasn't varied for this case."], "doubts": ["Some of these results are doubtful; see the notes after them."], "reacting_bonds": {"site_and_mechanism": "the two groups join and leave", "bonds_to_form": ["C74–H73"], "bonds_to_break": ["In8–C74", "P4–H73"]}, "outcome": "One saddle was found on the path.", "values": [{"quantity": "barrier", "definition": "The energy of the saddle less that of the surface before the step. The path itself starts 0.40 eV above the latter, and no barrier between those two was calculated.", "eV": {"r²SCAN+rVV10": 1.69, "HSE06-D3(BJ)": 1.78, "rev-vdW-DF2": 1.64, "RPBE": 1.7, "ωB97M-V": 1.97}, "agreement": "The slab's 4 methods with dispersion span 0.33 eV, or 20% of r²SCAN+rVV10's value.", "zero_point_term_to_add_eV": {"r²SCAN+rVV10": -0.09}}, {"quantity": "reverse barrier", "definition": "The energy of the saddle less that of the path's end.", "eV": {"r²SCAN+rVV10": 2.09, "HSE06-D3(BJ)": 2.18, "rev-vdW-DF2": 2.05, "RPBE": 2.17, "ωB97M-V": 2.35}, "agreement": "The slab's 4 methods with dispersion span 0.30 eV, or 14% of r²SCAN+rVV10's value.", "zero_point_term_to_add_eV": {"r²SCAN+rVV10": -0.17}}, {"quantity": "reaction energy", "definition": "The energy of the products apart less that of the surface before the step. It's negative where the step releases energy. The surface after is the lowest of 2 relaxed forms.", "eV": {"r²SCAN+rVV10": -0.1, "HSE06-D3(BJ)": -0.04, "rev-vdW-DF2": -0.16, "RPBE": -0.61, "ωB97M-V": -0.04}, "agreement": "The slab's 4 methods with dispersion agree on the sign, and span 0.12 eV. RPBE, without dispersion, has the same sign as r²SCAN+rVV10.", "zero_point_term_to_add_eV": {"r²SCAN+rVV10": 0.06}}, {"quantity": "reaction energy before anything leaves", "definition": "The energy of the path's end less that of the surface before the step.", "eV": {"r²SCAN+rVV10": -0.41, "HSE06-D3(BJ)": -0.39, "rev-vdW-DF2": -0.41, "RPBE": -0.46, "ωB97M-V": -0.38}, "agreement": "The slab's 4 methods with dispersion agree on the sign, and span 0.03 eV, or 7% of r²SCAN+rVV10's value. RPBE, without dispersion, has the same sign as r²SCAN+rVV10.", "zero_point_term_to_add_eV": {"r²SCAN+rVV10": 0.08}}, {"quantity": "desorption energy of what leaves", "definition": "The energy of the products apart less that of the path's end. It includes the surface's relaxation afterwards, and no barrier to it was searched for.", "eV": {"r²SCAN+rVV10": 0.31, "HSE06-D3(BJ)": 0.36, "rev-vdW-DF2": 0.25, "RPBE": -0.14, "ωB97M-V": 0.34}, "agreement": "The slab's 4 methods with dispersion agree on the sign, and span 0.11 eV, or 35% of r²SCAN+rVV10's value. RPBE, without dispersion, has the opposite sign to r²SCAN+rVV10.", "zero_point_term_to_add_eV": {"r²SCAN+rVV10": -0.02}}], "rate_constants": {"about": "log₁₀ of rates in s⁻¹ over one saddle at one site, by harmonic transition-state theory. Each takes its method's energies, and r²SCAN+rVV10's quantum vibrations of the atoms that the zero-point terms cover, with those under 50 cm⁻¹ raised to that. The spread is that of the methods with dispersion. It isn't the whole error, since tunnelling, other paths, anharmonic motion and the other atoms' entropy are left out. None is given where a barrier is too low for the theory, or from a molecule that the method binds by under 3kT. They haven't been checked against measurements, and aren't rates of growth or etching.", "tables": [{"of": "From the surface before the step over the saddle.", "rates": [{"celsius": 400, "log10_per_second": {"r²SCAN+rVV10": 0.9, "HSE06-D3(BJ)": 0.2, "rev-vdW-DF2": 1.2, "RPBE": 0.8, "ωB97M-V": -1.2}, "spread_in_decades": 2.4}, {"celsius": 550, "log10_per_second": {"r²SCAN+rVV10": 3.1, "HSE06-D3(BJ)": 2.5, "rev-vdW-DF2": 3.4, "RPBE": 3.0, "ωB97M-V": 1.4}, "spread_in_decades": 2.0}, {"celsius": 700, "log10_per_second": {"r²SCAN+rVV10": 4.6, "HSE06-D3(BJ)": 4.2, "rev-vdW-DF2": 4.9, "RPBE": 4.6, "ωB97M-V": 3.2}, "spread_in_decades": 1.7}]}, {"of": "Backwards from the path's end over the saddle. The molecule can desorb instead, so this doesn't rank gases by how readily they react.", "rates": [{"celsius": 400, "log10_per_second": {"r²SCAN+rVV10": -2.6, "HSE06-D3(BJ)": -3.2, "rev-vdW-DF2": -2.3, "RPBE": null, "ωB97M-V": -4.5}, "spread_in_decades": 2.2}, {"celsius": 550, "log10_per_second": {"r²SCAN+rVV10": 0.1, "HSE06-D3(BJ)": -0.4, "rev-vdW-DF2": 0.3, "RPBE": null, "ωB97M-V": -1.5}, "spread_in_decades": 1.8}, {"celsius": 700, "log10_per_second": {"r²SCAN+rVV10": 1.9, "HSE06-D3(BJ)": 1.5, "rev-vdW-DF2": null, "RPBE": null, "ωB97M-V": 0.6}}]}]}, "states": {"about": "All of these are r²SCAN+rVV10's, unless a key names another method. An atom's number is its place in the cell, and a bonded neighbour is any atom within about 1.3 times the sum of the covalent radii, which at a saddle can be a mere contact. Energies count from the surface before the step, with any arriving gas far away. An imaginary wavenumber is from DFT's curvature along a direction that the optimiser's model gave, so its size is a lower limit. A slab's gap and edges are those of the whole thin slab at its k-points, surface states and underside included, so they aren't the material's own. Those points omit Γ, so they can overstate even the slab's gap, and serve only to compare states. Where a molecule has no bound empty level, its LUMO is a state of its box. The dipole is the whole cell's, and is positive where its positive end is on top.", "in_order": [{"state": "the surface before the step", "is": "a minimum", "energy_eV": 0.0, "lengths_Å": {"C74–H73": 4.25, "In8–C74": 2.18, "P4–H73": 1.42}, "bonded_neighbours_Å": {"P4": "H73 1.42, In7 2.53, In16 2.57, In8 2.68", "In8": "C74 2.18, P5 2.55, P20 2.58, P4 2.68", "H73": "P4 1.42", "C74": "H79 1.09, H80 1.09, C75 1.52, In8 2.18"}, "bader_charges_e": {"P4": -0.16, "In8": 1.03, "H73": -0.49, "C74": -0.3}, "gap_eV": {"r²SCAN+rVV10": 2.0, "HSE06-D3(BJ)": 2.43}, "band_edges_from_the_vacuum_eV": {"r²SCAN+rVV10": {"highest_filled": -5.46, "lowest_empty": -3.46}, "HSE06-D3(BJ)": {"highest_filled": -5.69, "lowest_empty": -3.26}}, "dipole_e_Å": 0.09}, {"state": "the path's start", "is": "a minimum", "energy_eV": 0.4, "lengths_Å": {"C74–H73": 4.13, "In8–C74": 2.18, "P4–H73": 1.42}}, {"state": "the saddle", "is": "a saddle", "energy_eV": 1.69, "lengths_Å": {"C74–H73": 1.62, "In8–C74": 2.35, "P4–H73": 1.71}, "angles_deg": {"In8–C74–H73": 55, "P4–H73–C74": 167}, "imaginary_wavenumber_per_cm": 1227, "bonded_neighbours_Å": {"P4": "H73 1.71, In7 2.50, In16 2.56, In8 2.88", "In8": "H73 1.93, C74 2.35, P5 2.49, P20 2.50, P4 2.88", "H73": "P4 1.71, In8 1.93", "C74": "H80 1.09, H79 1.10, C75 1.52, In8 2.35"}, "bader_charges_e": {"P4": -0.77, "In8": 1.01, "H73": 0.04, "C74": -0.34}, "gap_eV": {"r²SCAN+rVV10": 1.93, "HSE06-D3(BJ)": 2.37}, "dipole_e_Å": 0.08}, {"state": "the path's end", "is": "a minimum", "energy_eV": -0.41, "lengths_Å": {"C74–H73": 1.1, "In8–C74": 3.13, "P4–H73": 3.3}, "bonded_neighbours_Å": {"P4": "In7 2.51, In8 2.52, In16 2.56", "In8": "P5 2.51, P4 2.52, P20 2.52", "H73": "C74 1.10", "C74": "H80 1.09, H73 1.10, H79 1.10, C75 1.52"}, "bader_charges_e": {"P4": -0.83, "In8": 0.92, "H73": -0.03, "C74": 0.02}, "gap_eV": {"r²SCAN+rVV10": 1.98, "HSE06-D3(BJ)": 2.39}, "dipole_e_Å": 0.12}, {"state": "the surface after the step", "is": "a minimum", "bonded_neighbours_Å": {"P4": "In7 2.51, In8 2.51, In16 2.57", "In8": "P5 2.51, P4 2.51, P20 2.52"}, "bader_charges_e": {"P4": -0.82, "In8": 0.87}, "gap_eV": {"r²SCAN+rVV10": 1.96, "HSE06-D3(BJ)": 2.37}, "band_edges_from_the_vacuum_eV": {"r²SCAN+rVV10": {"highest_filled": -5.62, "lowest_empty": -3.65}, "HSE06-D3(BJ)": {"highest_filled": -5.82, "lowest_empty": -3.45}}, "dipole_e_Å": -0.02}, {"state": "the leaving gas", "is": "a molecule of C₂H₆", "lengths_Å": {"C74–H73": 1.09}, "bonded_neighbours_Å": {"H73": "C74 1.09", "C74": "H79 1.09, H80 1.09, H73 1.09, C75 1.52"}, "bader_charges_e": {"H73": -0.02, "C74": 0.06}, "homo_lumo_gap_eV": {"r²SCAN+rVV10": 8.37, "HSE06-D3(BJ)": 8.78}}]}, "structures": {"about": "Positions in Å of the reacting groups and the atoms that hold them, with the vacuum along +z. The slab is periodic in its plane, so two bonded atoms may be printed a cell apart. The minima and saddles are r²SCAN+rVV10's.", "the path's start": "P4 2.13 4.56 15.49; P5 6.25 4.12 16.02; In7 -0.23 5.46 15.31; In8 4.48 5.93 15.95; In16 2.08 2.79 13.63; P20 4.22 7.24 13.72; H73 2.31 5.45 14.39; C74 4.06 7.02 17.78; C75 3.69 6.09 18.93; H76 3.46 6.64 19.84; H77 2.81 5.48 18.69; H78 4.50 5.39 19.16; H79 4.95 7.61 18.01; H80 3.26 7.73 17.56", "the saddle": "P4 2.02 4.11 16.01; P5 6.26 4.09 15.99; In7 -0.05 5.34 15.34; In8 4.39 5.66 15.49; In16 2.13 2.92 13.75; P20 4.15 7.28 13.60; H73 2.82 5.50 16.60; C74 3.58 6.63 17.47; C75 3.96 5.86 18.72; H76 3.81 6.46 19.62; H77 3.35 4.95 18.83; H78 5.00 5.55 18.70; H79 4.23 7.50 17.31; H80 2.57 7.05 17.50", "the path's end": "P4 2.07 4.14 15.97; P5 6.24 4.14 15.97; In7 0.00 5.38 15.32; In8 4.16 5.41 15.36; In16 2.08 2.87 13.75; P20 4.16 7.27 13.66; H73 3.64 6.35 17.85; C74 4.33 7.19 17.93; C75 5.48 6.88 18.88; H76 6.16 7.72 18.96; H77 5.11 6.65 19.88; H78 6.05 6.01 18.54; H79 4.71 7.47 16.94; H80 3.74 8.05 18.26"}, "notes_on_the_results": {"doubts": ["The path's start lies 0.40 eV above the surface before the step. No path up to it was converged, so a higher saddle may lie there."]}, "run_times": ["relaxations with the learned potential PET-MAD and D3(BJ) (80 atoms): 31 s on 8 vCPUs (AMD EPYC).", "search for the step's paths with the learned potential PET-MAD and D3(BJ) (80 atoms): 2,064 s on 16 vCPUs (AMD EPYC).", "r²SCAN+rVV10 relaxation in our DFT code, with the learned potential PET-MAD choosing the steps, 3 runs (72 to 80 atoms): 42 to 127 s each on 16 vCPUs (AMD EPYC, Intel Xeon, Intel Xeon 6975P-C).", "r²SCAN+rVV10 single point in our DFT code, with a search for lower electronic states, 7 runs (72 to 80 atoms): 77 to 283 s each on 16 vCPUs (AMD EPYC, Intel Xeon).", "r²SCAN+rVV10 search for saddles and their ends in our DFT code, with the learned potential PET-MAD choosing the steps (80 atoms): 1,145 s on 16 vCPUs (AMD EPYC).", "r²SCAN+rVV10 relaxation of a molecule in our DFT code, with the learned potential PET-MAD choosing the steps (8 atoms): 14 s on 8 vCPUs (AMD EPYC).", "r²SCAN+rVV10 single point of a molecule in our DFT code, with a search for lower electronic states (8 atoms): 13 s on 8 vCPUs (AMD EPYC).", "rev-vdW-DF2 single point of a molecule in our DFT code, with a search for lower electronic states (8 atoms): 11 s on 8 vCPUs (AMD EPYC).", "RPBE single point of a molecule in our DFT code, with a search for lower electronic states (8 atoms): 6 s on 8 vCPUs (AMD EPYC).", "HSE06-D3(BJ) single point of a molecule in our DFT code, with a search for lower electronic states (8 atoms): 12 s on 8 vCPUs (AMD EPYC).", "ωB97M-V single point of a molecule in our DFT code, with a search for lower electronic states (8 atoms): 34 s on 8 vCPUs (AMD EPYC).", "rev-vdW-DF2 single point in our DFT code, with a search for lower electronic states (80 atoms): 186 s on 16 vCPUs (Intel Xeon).", "RPBE single point in our DFT code, with a search for lower electronic states (80 atoms): 60 s on 16 vCPUs (AMD EPYC).", "HSE06-D3(BJ) single point in our DFT code, with a search for lower electronic states (80 atoms): 22 s on one H100.", "ωB97M-V single point in our DFT code, with a search for lower electronic states (80 atoms): 64 s on one H100.", "rev-vdW-DF2 single points on 3 structures in our DFT code, with a search for lower electronic states (80 atoms): 543 s on 16 vCPUs (Intel Xeon).", "RPBE single points on 3 structures in our DFT code, with a search for lower electronic states (80 atoms): 139 s on 16 vCPUs (AMD EPYC).", "HSE06-D3(BJ) single points on 3 structures in our DFT code, with a search for lower electronic states (80 atoms): 58 s on one H100.", "ωB97M-V single points on 3 structures in our DFT code, with a search for lower electronic states (80 atoms): 197 s on one H100.", "r²SCAN+rVV10 force constants by finite differences in our DFT code, 4 runs (72 to 80 atoms): 505 to 5,053 s each on 16 vCPUs (Intel Xeon).", "r²SCAN+rVV10 force constants by finite differences in our DFT code (8 atoms): 104 s on 8 vCPUs (AMD EPYC)."]}